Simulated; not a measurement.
{"fragment": "Cl", "formula": "Cl", "covered_by": "C6H6*, 3 in the cell, or 1.7 a nm²", "abbreviations": {"C6H6": "benzene, C6H6"}, "face": "C54-TiSi₂(111)", "about": "Part of a network of reactions for the thermal atomic layer deposition of TiSi2 on itself. The slab was cut from the crystal at rev-vdW-DF2's lattice (a = 4.805, b = 8.267, c = 8.541 Å), and is 6.9 Å thick, with its lowest 42% of atoms held and Si outermost. In rev-vdW-DF2 it had the lowest surface energy of 26 endings of 9 low-index faces that aren't polar, each in its smallest cell, at chemical potentials midway between those of the film's equilibria with its two neighbouring solids. In rev-vdW-DF2's tests of this slab with Cl, CO and an adatom, a finer k-mesh than the energies' moved an energy of adsorption by up to 0.01 eV (1.1%), a wider cell (where the site was the same) by 0.006 eV (0.5%), and more held layers by 0.04 eV (3.5%), where the percentages are of those energies' mean size. The film is taken to be this form of the crystal, though it may grow in another, or be amorphous.", "method": "Plane-wave PAW DFT in our DFT code. rev-vdW-DF2 made the structures and vibrations, from starts that learned potentials proposed, and r²SCAN+rVV10, optB88-vdW and RPBE are single points on those structures. optB88-vdW is close kin to rev-vdW-DF2, so their agreement shows little. RPBE has no dispersion, so it binds large fragments too weakly, to the slab and to each other. A star marks what is adsorbed. Energies are electronic, with no zero-point energy unless they say so. PET-MAD ran with D3 dispersion. The slab is Ti32Si64, with its lowest 40 atoms held, in a cell of 1.82 nm² by 25 Å, with a dipole correction. Its k-mesh is 2×2 shifted for structures and 2×2 shifted for energies, which are extrapolated from a Gaussian smearing of 0.2 eV. Each energy had a search for lower electronic states. rev-vdW-DF2's also tested for a magnet, and the other methods have spin only where it found one. In a bond or a structure the slab's atoms are marked (s) and the layer's (l), and z is from the slab's highest atom under the layer alone. Atoms count as bonded within 1.22 times the sum of their covalent radii plus 0.1 Å, and hollows of different stacking aren't told apart. Wavenumbers are with the slab held still, so by the reduced mass the stretch of a bond to one of its atoms is too low, by up to about half where that atom is much the lighter. The layer is held still too, so the stretch of a heavy atom's bond to one of its light atoms can be several times too low. The layer's copies are spectators, and whatever the equation names is added to them. Every structure has that same count, which stay whole on the slab but are arranged anew, and its energy is taken against the layer alone, as its own search arranged it, which needn't be the lowest way. What is added can squeeze the spectators into the rest of a small cell, which can cost more than on a wide face at this coverage. Only a metal atom that is added, bare or in a complex, may bond to spectators, and not if one of its ligands is their like. Any other bond to one counts as another species, and so as another step. Whether such a layer would form, or last at a process's temperature, isn't tested here.", "the_layer_alone_in_rev-vdW-DF2": {"copies_by_their_bonds": {"no bond to the slab": 3}}, "known_errors": ["Against 9 binding energies of H, O and small molecules on Ru, Rh and Ir, derived from measurements, the mean absolute error was 0.33 eV (29% of the mean size) in rev-vdW-DF2, 0.49 (43%) in r²SCAN+rVV10, 0.33 (29%) in optB88-vdW and 0.29 (25%) in RPBE. In rev-vdW-DF2, all of them were too strong. RPBE's error is mostly that of NH₃ and two alkanes, which it binds too weakly or not at all. In rev-vdW-DF2, 7 differences between them of over 0.2 eV (0.61 on average) were 25% off, and 100% had the right sign. So rev-vdW-DF2 missed our pass mark (0.2 eV and 25%, with differences under 50% off and 85% right in sign). Trends between faces are barely tested. No measured case had a halogen, a precursor or a large ligand, or was on Mo or a compound.", "That check is of clean faces. Among spectators only two values were checked, water's binding among O on Ru and CO's barrier to burning among O on Rh (with 0.44 of a layer, against the measured 0.5), and the mean absolute error was 0.18 eV (20% of the mean size) in rev-vdW-DF2, 0.33 (37%) in r²SCAN+rVV10, 0.18 (21%) in optB88-vdW and 0.27 (30%) in RPBE. These are too few for a pass.", "A lower arrangement may exist. A fragment that is no step's reactant has seldom had such a start.", "Of 161 random states and tops on covered faces, a search twice as long from another seed found one lower by over 0.1 eV for 29 (18%), by 1.12 eV at most, and only a higher one for 25. It found one for 1 of the 2 that had none.", "In 14 random cases with no spin in the narrower cells, VASP's r²SCAN+rVV10 gave the saddles' heights over their two ends within 0.008 eV of this program's on average (1.0% of their mean size), and 0.04 eV at worst."], "search": "The learned potential PET-MAD relaxed 72 starts, and then 32 changes to the lowest. Another learned potential relaxed the lowest again. DFT relaxed 4 of the proposed structures.", "reaction": "Cl(g) → Cl*", "its_energy_eV": {"covered": {"rev-vdW-DF2": -3.38, "r²SCAN+rVV10": -3.38, "optB88-vdW": -3.36, "RPBE": -2.93, "range": "0.45 eV, 14% of their mean size (0.02 eV without RPBE)", "signs": "agree"}, "clean": {"rev-vdW-DF2": -3.3, "r²SCAN+rVV10": -3.32, "optB88-vdW": -3.25, "RPBE": -2.87}}, "rise_from_the_clean_face_eV": {"rev-vdW-DF2": -0.09, "r²SCAN+rVV10": -0.06, "optB88-vdW": -0.11, "RPBE": -0.06, "range": "0.05 eV, of values near zero (0.05 eV without RPBE)", "signs": "agree"}, "in_rev-vdW-DF2": {"bonded": "Cl to 1 Si and 1 Ti", "bonded_on_the_clean_face": "Cl to 1 Si and 1 Ti", "bonds_to_the_slab_Å": {"Cl1–Si(s)": [2.26], "Cl1–Ti(s)": [2.77]}, "bader_charge_e": -0.7, "work_function_eV": {"the_layer_alone": 4.35, "with_it": 4.41}, "wavenumbers_cm-1": "75 84 212", "to_the_nearest_spectators_Å": ["Cl1–H(l) 3.10", "Cl1–H(l) 3.29", "Cl1–H(l) 3.38"], "structure_Å": "Cl1 0.00 0.00 1.67; Ti(s) 0.90 0.21 -0.94; Si(s) -1.44 -0.43 -0.02; H(l) 2.06 1.62 3.33; H(l) -2.66 1.56 2.82; H(l) -0.72 -3.01 3.03"}, "notes": ["Some of the clean face's values are from a cell of another width."], "run_times": ["a search for a fragment's layers with the learned potential PET-MAD (192 atoms): 5,663 s on 16 vCPUs (AMD EPYC).", "anneals by molecular dynamics, and relaxations with a learned potential, and not DFT (132 atoms): 143 s on one shared H100.", "relaxations with a learned potential, and not DFT, 2 runs (132 to 133 atoms): 2 to 3 s each on one shared H100.", "rev-vdW-DF2 relaxation of a slab in our DFT code, 8 runs (132 to 133 atoms): 192 to 515 s each on 16 vCPUs (AMD EPYC, Intel Xeon).", "rev-vdW-DF2 single point on a slab in our DFT code, with a search for lower electronic states, 3 runs (132 to 133 atoms): 32 to 344 s each on 16 vCPUs (AMD EPYC).", "a search for a fragment's poses with the learned potential PET-MAD (97 atoms): 77 s on 16 vCPUs (AMD EPYC).", "a search for a fragment's poses among spectators with the learned potential PET-MAD (133 atoms): 496 s on 16 vCPUs (Intel Xeon).", "r²SCAN+rVV10 single point on a slab in our DFT code, with a search for lower electronic states, 2 runs (132 to 133 atoms): 153 to 161 s each on 16 vCPUs (AMD EPYC, Intel Xeon).", "optB88-vdW single point on a slab in our DFT code, with a search for lower electronic states, 2 runs (132 to 133 atoms): 42 to 52 s each on 16 vCPUs (AMD EPYC).", "RPBE single point on a slab in our DFT code, with a search for lower electronic states, 2 runs (132 to 133 atoms): 30 to 50 s each on 16 vCPUs (AMD EPYC).", "rev-vdW-DF2 force constants of an adsorbate by finite differences in our DFT code (133 atoms): 115 s on 16 vCPUs (AMD EPYC)."]}